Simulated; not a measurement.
{"material": "Fm-3m Ca(100) on P4/nmm TaMoN(001)", "family": "joints between two conductors", "design": {"substrate": "TaMoN", "film": "Ca", "fit": 1}, "method": "One abrupt interface between two stoichiometric slabs in vacuum, at 0 K, with the film strained to the substrate. Each crystal was relaxed beforehand in r²SCAN+rVV10 in VASP. The learned potential PET-MAD ranked its faces and endings, and with D3 chose the arrangement, and but for a ferromagnet set the film's thinning and inner displacements and each slab's far face, which DFT holds as they are. r²SCAN+rVV10 in our DFT code (PAW, 480 eV, dipole correction) relaxed up to 6 Å on each side of the interface, and the same atoms of each slab alone, for up to three pairs of endings. The values are those of the pair with the highest work of separation less what its two cuts cost in the potential.", "check_against_measurements": {"summary": "The works were compared with published values for 30 pairs. The 6 pairs of solid elements, whose values rest on estimated surface energies, were 0.27 J/m² off (root mean square), but the 24 of a metal on a carbide, nitride or boride, mostly measured as liquid drops and then raised by 28% (the median by which the solid metals' calculated surface energies exceed their liquids' measured surface tensions), were 1.3 J/m² too high on average, and their differences hardly beat predicting none (1.15 against 1.26 J/m²). The work functions of 41 faces, nearly all of elements, were 0.31 eV off, and 0.11 eV too low on average. Works between other compounds, and the distance, are unchecked. About a fifth of the library was added after this comparison: most of its magnets, ordered alloys and semimetals, every crystal of over 24 atoms, and those with Pr, Nd or a noble gas.", "properties": {"work of separation": {"bar": "missed, with an error in a change of 1.18 J/m², against a bar of 0.45 and 1.44 for predicting no change", "least_change_taken_as_resolved": "1.45 J/m²"}, "contact potential": {"bar": "missed, with an error in a change of 0.41 eV, against a bar of 0.30 and 0.82 for predicting no change", "least_change_taken_as_resolved": "0.45 eV"}}}, "warnings": ["Nothing tests whether the two crystals would react, or whether this interface could be grown. Other faces, endings or oxygen contents can give very different values."], "substrate": {"formula": "TaMoN", "space_group": "P4/nmm", "lattice_lengths_A": [3.072, 3.072, 7.81], "face": "(001)", "cells_in_the_ending": 1, "outer_planes_before_relaxing": "N, Ta at 0.3 Å, Mo at 2.2 Å", "bare_work_function_eV": 2.74}, "film": {"formula": "Ca", "space_group": "Fm-3m", "lattice_lengths_A": [5.555, 5.555, 5.555], "face": "(100)", "cells_in_the_ending": 1, "outer_planes_before_relaxing": "Ca, Ca at 2.8 Å", "bare_work_function_eV": 2.84}, "fit": "5 cells of Ca(100) on 8 of TaMoN(001), with [031] along [110], in 75.5 Å² and 121 atoms; the film is strained by −1.1% and −1.1% in the plane and +1.3% along its normal", "values": {"work_of_separation_J_per_m2": 1.24, "shortest_distance_across_A": 2.41, "contact_potential_eV": 0.1}, "standard_errors": {}, "definitions": {"work_of_separation_J_per_m2": "The energy to part the interface into two relaxed slabs, with the film still strained.", "shortest_distance_across_A": "The shortest distance between an atom of the substrate and one of the film.", "contact_potential_eV": "The film's work function less the substrate's, on the bare faces that join."}, "search": ["the learned potential PET-MAD, with D3's dispersion, relaxed 32 placings, and has a work of separation of 1.27 J/m² for this one", "TaMoN ends, before relaxing and in one cell of its face, in N, Ta at 0.3 Å, Mo at 2.2 Å"], "other_endings": [], "bonding": "shortest distance across 2.41 Å (Ca–N, the film's atom first); contacts within 1.17 times their covalent radii and 0.7 Å of both atoms' shortest: Ca–N 6.6 per nm² at 2.41–2.52 Å, Ca–Ta 2.6 per nm² at 3.13–3.20 Å", "structure": {"cell_A": [[6.144, 6.144, 0.0], [-6.144, 6.144, 0.0], [0.0, 0.0, 40.32]], "symbols": "N Ta Mo Mo Ta N N Ta Mo Mo Ta N N Ta Mo Mo Ta N N Ta Mo Mo Ta N N Ta Mo Mo Ta N N Ta Mo Mo Ta N N Ta Mo Mo Ta N N Ta Mo Mo Ta N N Ta Mo Mo Ta N N Ta Mo Mo Ta N N Ta Mo Mo Ta N N Ta Mo Mo Ta N N Ta Mo Mo Ta N N Ta Mo Mo Ta N N Ta Mo Mo Ta N N Ta Mo Mo Ta N Ca Ca Ca Ca Ca Ca Ca Ca Ca Ca Ca Ca Ca Ca Ca Ca Ca Ca Ca Ca Ca Ca Ca Ca Ca", "substrate_atoms": 96, "positions_from_the_learned_potential_A": [[-3.08, 4.6, 6.5], [-1.54, 3.07, 6.87], [-3.08, 4.6, 8.7], [-1.54, 3.07, 10.18], [-3.07, 4.61, 12.02], [-1.54, 3.07, 12.36], [-3.07, 4.61, 14.27], [-1.54, 3.07, 14.61], [-3.07, 4.61, 16.45], [-1.54, 3.08, 17.94], [-3.12, 4.66, 19.7], [-1.57, 3.12, 20.15], [-3.08, 7.67, 6.5], [-1.54, 6.14, 6.87], [-3.08, 7.68, 8.7], [-1.54, 6.14, 10.18], [-3.07, 7.68, 12.02], [-1.54, 6.14, 12.36], [-3.07, 7.68, 14.27], [-1.54, 6.14, 14.61], [-3.08, 7.7, 16.45], [-1.53, 6.15, 17.92], [-3.1, 7.65, 19.78], [-1.56, 6.16, 20.16], [-0.0, 1.53, 6.5], [-4.61, 6.14, 6.87], [-0.0, 1.53, 8.7], [-4.61, 6.14, 10.18], [-0.0, 1.54, 12.02], [-4.61, 6.14, 12.36], [-0.0, 1.54, 14.27], [-4.61, 6.14, 14.61], [-0.01, 1.55, 16.45], [-4.63, 6.15, 17.9], [-0.01, 1.54, 19.8], [-4.63, 6.14, 20.12], [-0.0, 4.6, 6.5], [1.53, 3.07, 6.87], [-0.0, 4.6, 8.7], [1.53, 3.07, 10.18], [-0.0, 4.61, 12.02], [1.54, 3.07, 12.36], [-0.0, 4.61, 14.27], [1.54, 3.07, 14.61], [0.01, 4.61, 16.45], [1.53, 3.09, 17.96], [-0.03, 4.65, 19.85], [1.51, 3.06, 20.16], [-0.0, 7.67, 6.5], [1.53, 6.14, 6.87], [-0.0, 7.68, 8.7], [1.53, 6.14, 10.18], [-0.0, 7.68, 12.02], [1.54, 6.14, 12.36], [-0.0, 7.68, 14.27], [1.54, 6.14, 14.61], [-0.0, 7.67, 16.45], [1.55, 6.13, 17.96], [0.02, 7.68, 19.76], [1.55, 6.16, 20.16], [-0.0, 10.74, 6.5], [1.53, 9.21, 6.87], [-0.0, 10.75, 8.7], [1.53, 9.21, 10.18], [-0.0, 10.75, 12.02], [1.54, 9.22, 12.36], [-0.0, 10.75, 14.27], [1.54, 9.22, 14.61], [-0.02, 10.75, 16.45], [1.54, 9.21, 17.9], [0.04, 10.7, 19.75], [1.56, 9.22, 20.12], [3.07, 4.6, 6.5], [-1.54, 9.21, 6.87], [3.07, 4.6, 8.7], [-1.54, 9.21, 10.18], [3.07, 4.61, 12.02], [-1.54, 9.22, 12.36], [3.07, 4.61, 14.27], [-1.54, 9.22, 14.61], [3.06, 4.61, 16.46], [-1.55, 9.21, 17.94], [3.09, 4.59, 19.9], [-1.52, 9.18, 20.16], [3.07, 7.67, 6.5], [4.61, 6.14, 6.87], [3.07, 7.68, 8.7], [4.6, 6.14, 10.18], [3.07, 7.68, 12.02], [4.61, 6.14, 12.36], [3.07, 7.68, 14.27], [4.61, 6.14, 14.61], [3.08, 7.67, 16.45], [4.6, 6.13, 17.96], [3.09, 7.71, 19.81], [4.64, 6.12, 20.16], [2.17, 6.68, 33.82], [3.4, 4.23, 31.09], [2.17, 6.68, 28.29], [3.38, 4.25, 25.53], [1.67, 6.47, 22.54], [-0.28, 11.6, 33.82], [0.94, 9.14, 31.09], [-0.28, 11.6, 28.29], [0.98, 9.18, 25.39], [5.18, 5.95, 22.52], [0.94, 3.0, 33.82], [-3.97, 6.68, 31.09], [0.94, 3.0, 28.29], [-3.96, 6.63, 25.36], [1.31, 2.95, 22.55], [-1.51, 7.91, 33.82], [-0.29, 5.45, 31.09], [-1.51, 7.91, 28.29], [-0.34, 5.45, 25.5], [-1.46, 8.33, 22.52], [-2.74, 4.22, 33.82], [-1.52, 1.77, 31.09], [-2.74, 4.23, 28.29], [-1.5, 1.77, 25.61], [-2.14, 3.65, 22.5]], "relaxed_positions_A": [[-3.08, 4.6, 6.5], [-1.54, 3.07, 6.87], [-3.08, 4.6, 8.7], [-1.54, 3.07, 10.18], [-3.07, 4.61, 12.02], [-1.54, 3.07, 12.36], [-3.07, 4.61, 14.27], [-1.54, 3.07, 14.61], [-3.06, 4.61, 16.44], [-1.53, 3.08, 17.95], [-3.11, 4.66, 19.71], [-1.56, 3.13, 20.17], [-3.08, 7.67, 6.5], [-1.54, 6.14, 6.87], [-3.08, 7.68, 8.7], [-1.54, 6.14, 10.18], [-3.07, 7.68, 12.02], [-1.54, 6.14, 12.36], [-3.07, 7.68, 14.27], [-1.54, 6.14, 14.61], [-3.07, 7.69, 16.45], [-1.53, 6.15, 17.93], [-3.11, 7.65, 19.82], [-1.56, 6.16, 20.14], [-0.0, 1.53, 6.5], [-4.61, 6.14, 6.87], [-0.0, 1.53, 8.7], [-4.61, 6.14, 10.18], [0.0, 1.54, 12.02], [-4.61, 6.14, 12.36], [0.0, 1.54, 14.27], [-4.61, 6.14, 14.61], [-0.01, 1.54, 16.45], [-4.62, 6.15, 17.9], [-0.02, 1.54, 19.82], [-4.64, 6.13, 20.09], [-0.0, 4.6, 6.5], [1.53, 3.07, 6.87], [-0.0, 4.6, 8.7], [1.53, 3.07, 10.18], [0.0, 4.61, 12.02], [1.54, 3.07, 12.36], [0.0, 4.61, 14.27], [1.54, 3.07, 14.61], [0.01, 4.61, 16.46], [1.53, 3.08, 17.97], [-0.02, 4.66, 19.88], [1.51, 3.07, 20.17], [-0.0, 7.67, 6.5], [1.53, 6.14, 6.87], [-0.0, 7.68, 8.7], [1.53, 6.14, 10.18], [0.0, 7.68, 12.02], [1.54, 6.14, 12.36], [0.0, 7.68, 14.27], [1.54, 6.14, 14.61], [0.0, 7.68, 16.45], [1.55, 6.14, 17.97], [0.03, 7.68, 19.79], [1.56, 6.16, 20.17], [-0.0, 10.74, 6.5], [1.53, 9.21, 6.87], [-0.0, 10.75, 8.7], [1.53, 9.21, 10.18], [0.0, 10.75, 12.02], [1.54, 9.22, 12.36], [0.0, 10.75, 14.27], [1.54, 9.22, 14.61], [-0.01, 10.75, 16.45], [1.54, 9.21, 17.89], [0.04, 10.7, 19.78], [1.57, 9.22, 20.08], [3.07, 4.6, 6.5], [-1.54, 9.21, 6.87], [3.07, 4.6, 8.7], [-1.54, 9.21, 10.18], [3.07, 4.61, 12.02], [-1.54, 9.22, 12.36], [3.07, 4.61, 14.27], [-1.54, 9.22, 14.61], [3.07, 4.61, 16.46], [-1.55, 9.21, 17.96], [3.1, 4.58, 19.91], [-1.52, 9.17, 20.18], [3.07, 7.67, 6.5], [4.61, 6.14, 6.87], [3.07, 7.68, 8.7], [4.6, 6.14, 10.18], [3.07, 7.68, 12.02], [4.61, 6.14, 12.36], [3.07, 7.68, 14.27], [4.61, 6.14, 14.61], [3.08, 7.67, 16.45], [4.61, 6.14, 17.97], [3.1, 7.7, 19.83], [4.64, 6.12, 20.18], [2.17, 6.66, 33.74], [3.39, 4.21, 31.02], [2.17, 6.67, 28.22], [3.39, 4.23, 25.5], [1.73, 6.45, 22.57], [-0.29, 11.58, 33.74], [0.94, 9.12, 31.02], [-0.29, 11.58, 28.22], [0.98, 9.17, 25.38], [5.26, 5.92, 22.54], [0.94, 2.98, 33.74], [-3.98, 6.67, 31.02], [0.94, 2.98, 28.22], [-3.97, 6.61, 25.34], [1.3, 2.96, 22.58], [-1.52, 7.89, 33.74], [-0.29, 5.44, 31.02], [-1.52, 7.9, 28.22], [-0.34, 5.43, 25.48], [-1.48, 8.29, 22.54], [-2.75, 4.21, 33.74], [-1.52, 1.75, 31.02], [-2.75, 4.21, 28.22], [-1.51, 1.75, 25.58], [-2.18, 3.64, 22.52]], "largest_force_eV_per_A": 0.031}, "run_times": ["structure search with the learned potential PET-MAD and D3 (121 atoms): 98 s on 16 vCPUs (Intel Xeon).", "r²SCAN+rVV10 relaxation of a slab in our DFT code (121 atoms): 839 s on 16 vCPUs (AMD EPYC).", "r²SCAN+rVV10 single point of a slab in our DFT code, 3 runs (25 to 121 atoms): 17 to 229 s each on 16 vCPUs (AMD EPYC, Intel Xeon).", "r²SCAN+rVV10 relaxation of a slab in our DFT code, 2 runs (25 to 96 atoms): 15 to 107 s each on 16 vCPUs (AMD EPYC)."]}